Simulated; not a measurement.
{"formula": "CsPbBr3", "space_group": "Pnma", "property": "relaxed structure and ground state", "method": {"name": "optB86b-vdW", "program": "VASP 6.6.1", "in_general": "The crystal is relaxed with density functional theory in VASP, a plane-wave PAW code, using optB86b-vdW, a nonlocal van der Waals functional, with spin. DFT starts from a learned potential's guess (PET-MAD or PET-OMat) where that lies near the starting structure, and from the starting structure too where the guess goes far. A few collinear magnetic orders are tried wherever a moment survives, and the relaxation keeps the starting symmetry unless such an order lowers it. All this is at 0 K, for perfectly ordered crystals, without zero-point energy, spin–orbit coupling or a Hubbard U. VASP gives the energies, forces and stresses, and our own optimiser moves the atoms and the cell, with the stress corrected for the finite cutoff.", "caveats": ["Spin–orbit coupling, which is left out, may narrow this gap. In our tests on 186 insulators with lead, pooled over methods from PBE and r²SCAN to hybrids and G₀W₀, it took 0.3 eV off the gap in the median, and up to 1.4."]}, "structure": {"cell": {"a": 8.501, "b": 11.776, "c": 7.847}, "sites": [["Cs", "4c", 0.0781, 0.25, 0.4707], ["Pb", "4a", 0, 0, 0], ["Br", "4c", 0.4953, 0.25, 0.573], ["Br", "8d", 0.1932, 0.5378, 0.6839]], "relaxed_in": "optB86b-vdW", "starting_structure": "a measured one from the Crystallography Open Database", "before_relaxation": {"space_group": "Pnma", "cell": {"a": 8.244, "b": 11.735, "c": 8.198}, "sites": [["Cs", "4c", 0.031, 0.25, 0.493], ["Pb", "4a", 0, 0, 0], ["Br", "4c", 0.4963, 0.25, 0.5455], ["Br", "8d", 0.2065, 0.5239, 0.7061]]}}, "values": {"volume_Å3_per_atom": 39.27, "density_g_per_cm3": 4.9, "formation_energy_eV_per_atom": -1.332, "band_gap_eV": 2.06, "least_direct_gap_eV": 2.06, "magnetic_order": "none"}, "measured": ["Measured at an unlisted temperature: a = 8.244 Å, b = 11.735 Å and c = 8.198 Å (Stoumpos et al., Crystal Growth & Design, 2013; COD 4510745). The relaxed volume is 0.9% smaller. In the measured cell, the relaxed fractional coordinates put every atom within 0.43 Å of its measured place."], "notes_on_the_results": {"notes": ["Relaxed CsPbBr₃: space group Pnma, 20 atoms in the primitive cell, 39.27 Å³ per atom, 4.90 g/cm³", "Neighbours: Cs has 9 Br at 3.61 to 4.32 Å [1 more Br at 5.02 Å]. Pb has 6 Br (2 at 3.00 and 4 at 3.01 Å) [PbBr₆ octahedron, angles 87 to 93°]. Br1 has 2 Pb at 3.00 Å (158° apart) and 3 Cs (1 at 3.64, 1 at 3.65 and 1 at 4.32 Å). Br2 has 2 Pb at 3.01 Å (148° apart) and 3 Cs (1 at 3.61, 1 at 3.88 and 1 at 3.90 Å).", "DFT ends in this structure both from the starting structure and from a learned potential's guess.", "Formation energy: −1.332 eV per atom, from bcc Cs (space group Im-3m), fcc Pb (space group Fm-3m) and solid Br₂ (space group Cmce).", "Magnetism: no moments survive from a start with parallel spins.", "Band gap (optB86b-vdW): 2.06 eV, direct, at Γ. Spin–orbit coupling, which is left out, may narrow this gap. In our tests on 186 insulators with lead, pooled over methods from PBE and r²SCAN to hybrids and G₀W₀, it took 0.3 eV off the gap in the median, and up to 1.4."]}, "run_times": {"this_calculation": ["VASP, optB86b-vdW single point, 2 runs (20 atoms, 8 k-points, spin-polarised, light settings): 1.7 to 2.0 min each on 32 vCPUs.", "The learned potential PET-OMat, finite-difference Hessian to precondition DFT's relaxation, 3 runs (20 atoms): 9 to 10 s each on 4 vCPUs (AMD EPYC), summing to 29 s.", "VASP, optB86b-vdW relaxation, 3 runs (20 atoms): from 5.0 min (24 k-points, 3 steps) to 8.5 min (8 k-points, 6 steps) on 32 vCPUs, summing to 21 min.", "VASP, optB86b-vdW single point with band energies (20 atoms, 18 k-points, bands at 51 k-points): 8.4 min on 32 vCPUs (Intel Xeon).", "Together these used 18 vCPU-hours."]}}